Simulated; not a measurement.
{"formula": "KVCl3", "space_group": "P6_3/mmc", "property": "effective masses", "method": {"name": "r²SCAN+U+rVV10 without spin–orbit coupling or phonons, as the bare bands' conductivity masses, averaged over each edge's carriers at 300 K", "program": "The DFT code and BoltzTraP2 26.3.1"}, "notes": ["A carrier's mass is the harmonic mean over directions.", "The distance to the next band is the least at one k-point, among the states within 0.1 eV of the edge.", "The masses are averaged over magnetic domains.", "The moments are held in their order, which a real crystal may have lost at 300 K. Another order, even of nearly the same energy, can halve or double a heavy mass.", "These masses can depend strongly on the U, and with the same U two codes differed by a quarter in one of our tests. Real carriers in such a crystal may hop as small polarons, which are left out.", "The remaining notes are on the crystal's structure and ground state.", "In our tests on five chlorides and bromides, the gap in r²SCAN with a U was up to 1.5 eV too narrow.", "r²SCAN+U+rVV10 can choose the wrong magnetic order, or give one to a crystal that really has none."], "caution": "Some of these results are doubtful; see the notes after them.", "structure": {"cell": {"a": 6.886, "c": 5.927}, "sites": [["K", "2c", "1/3", "2/3", 0.25], ["V", "2a", 0, 0, 0], ["Cl", "6h", 0.8339, 0.6678, 0.25]], "relaxed_in": "r²SCAN+U+rVV10 (U = 1 eV on V)", "starting_structure": "a calculated one from the Materials Project"}, "values": {"electron_mass_mₑ": 5.6, "electron_masses_by_direction_mₑ": {"in the ab plane": 4.3, "along c": 14}, "electron_density_of_states_mass_mₑ": 11, "effective_density_of_conduction_states_at_300_K_per_cm3": 8.9e+20, "distance_to_the_next_conduction_band_of_its_spin_eV": 0.0, "hole_mass_mₑ": 8.6, "hole_masses_by_direction_mₑ": {"in the ab plane": 9.2, "along c": 7.6}, "hole_density_of_states_mass_mₑ": 12, "effective_density_of_valence_states_at_300_K_per_cm3": 1e+21, "distance_to_the_next_valence_band_of_its_spin_eV": 0.0}, "ground_state": {"method": "r²SCAN+U+rVV10", "program": "dft", "energy_above_hull_meV_per_atom": 11, "magnetic_order": "antiferromagnetic"}, "notes_on_the_results": {"notes": ["The magnetic cell is twice as large as the crystal's primitive cell. That folds the bands, so the next band can be the same one, brought from another wavevector.", "The remaining notes are on the crystal's structure and ground state.", "The crystal lies 11 meV per atom above another structure of this formula, one built by analogy with a form of KMnCl₃, in space group Pnma."], "on_the_method": {"known_error": "We have no test on magnets or on bands as narrow as its electrons' and holes', whose masses depend strongly on the functional and the U, and whose real carriers often hop as small polarons."}}, "run_times": {"this_property": ["r²SCAN+U+rVV10 single point with band energies, 6 runs (20 atoms, 80 k-points, spin-polarised): from 9 s (bands at 1 k-point) to 1.7 min (bands at 320 k-points) on 16 vCPUs, summing to 4.5 min.", "BoltzTraP2, band interpolation and Boltzmann transport (20 atoms, 20 bands, 344 irreducible k-points): 6 s on 4 vCPUs (AMD EPYC).", "Together these used 73 vCPU-minutes."]}}